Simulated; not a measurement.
{"formula": "K2MgH4", "space_group": "I4/mmm", "property": "point defect", "of": {"defect": "Sr on K's site"}, "method": {"name": "DD-RSH-CAM supercell at one k-point, with the atoms held where r²SCAN left them after a search in PBEsol, and corrected for its size", "program": "VASP 6.6.1, with our DFT code for the band gap and the permittivities, and pydefect 0.10.1 for the correction", "known_error": "Seventeen donors' levels were 0.19 eV from measured ones on average, but the six deeper than 0.1 eV were 0.4 off and the worst 1.7."}, "notes": ["Charges from +1 to −1 were calculated, in a supercell of 63 atoms whose images lie 10.9 Å apart. There, at one mean-value k-point, away from Γ, VASP relaxed ten defect structures with PBEsol, and then, with r²SCAN, the best at each charge that the defect held. A relaxation stops, often at its first step in the second functional, once it is predicted to gain under 4 meV more in the first or 8 meV in the second, and that gain is counted. One that runs out of steps may have up to 50 meV left. The size correction (after Kumagai and Oba) uses a static permittivity of 6.4 to 7.6 by axis.", "The remaining notes are on the crystal's structure and ground state.", "The gap in r²SCAN is typically 20 to 30% too narrow, by our tests."], "caution": "Some of these results are doubtful; see the notes after them.", "structure": {"cell": {"a": 4.009, "c": 13.529}, "sites": [["K", "4e", 0, 0, 0.3558], ["Mg", "2a", 0, 0, 0], ["H", "4c", 0, 0.5, 0], ["H", "4e", 0, 0, 0.1479]], "relaxed_in": "r²SCAN", "starting_structure": "a measured one, of the deuterated compound, from the Crystallography Open Database"}, "values": {"stable_charges": null, "transition_levels": null}, "ground_state": {"method": "r²SCAN", "program": "our DFT code", "energy_above_hull_meV_per_atom": 0, "magnetic_order": "none"}, "notes_on_the_results": {"notes": ["VASP then ran DD-RSH-CAM on three of the defect's structures and on the perfect cell, with the atoms held. Those are the states that were stable in r²SCAN or might become so, and the hybrid hasn't tested any other charge. The valence-band top is the perfect cell's highest level, moved by r²SCAN's step from its k-point to the true top, and the gap of 6.1 eV is DD-RSH-CAM's by our DFT code. DD-RSH-CAM's share of exact exchange falls from 100% at short range to 34% at long range, which is the inverse of the crystal's electronic permittivity, and is half way between at 0.4 Å.", "Its levels in DD-RSH-CAM aren't settled, since at a charge of 0 and −1 a carrier has a wide orbital, which in so small a cell gains up to 0.6 eV too much by exchange with itself.", "Counting from the valence-band top, the study from r²SCAN's energies, in HSE06's gap of 4.5 eV, has (+1/0) shallow, about 0.12 eV from the conduction-band bottom by a hydrogen-like model.", "These further numbers aren't settled. By DD-RSH-CAM's own states, at +1, 0 and −1, (+1/0) lies 0.71 eV below the conduction-band bottom, and (0/−1) lies 0.27 eV below the conduction-band bottom. The energy of so spread an electron depends on the cell. At its one k-point, the perfect crystal's lowest empty level lies 0.29 eV above the conduction-band bottom, and the electron gains up to 0.60 eV by exchange with itself."]}, "run_times": {"this_property": ["Our DFT code, r²SCAN DFPT permittivity and Born charges with their ground state (7 atoms, 100 k-points, further k-points of its own for the field's response): 11 s on 4 vCPUs (AMD EPYC).", "Our DFT code, RPA@r²SCAN dielectric matrix at one q-point with its ground state (7 atoms, 9 k-points, 976 empty bands, 150 eV screening cutoff): 8 s on 16 vCPUs (AMD EPYC).", "Our DFT code, DD-RSH-CAM single point (7 atoms, 75 k-points): 13 s on 16 vCPUs (Intel Xeon).", "Our DFT code, DD-RSH-CAM's screened stand-in single point with band energies (7 atoms, 75 k-points, bands at 5 k-points): 23 s on 16 vCPUs (AMD EPYC).", "Our DFT code, r²SCAN single point (7 atoms, 100 k-points): 4 s on 4 vCPUs (AMD EPYC).", "Our DFT code, HSE06 single point with band energies (7 atoms, 75 k-points, bands at 5 k-points): 17 s on 16 vCPUs (AMD EPYC).", "Our DFT code, r²SCAN single point with band energies (7 atoms, 147 k-points, bands at 4 k-points): 4 s on 4 vCPUs (AMD EPYC).", "Our DFT code, r²SCAN DFPT Γ-point phonons, permittivity and Born charges with their ground state (7 atoms, 100 k-points, further k-points of its own for the field's response): 17 s on 4 vCPUs (AMD EPYC).", "pydefect, finite-size charge corrections, 12 runs: 2 to 3 s each on 4 vCPUs (AMD EPYC), summing to 28 s.", "Its runs, timed or not, include those on the perfect crystal, and the semilocal search for the defect's structures."]}}